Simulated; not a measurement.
{"formula": "Mg5Rh3", "space_group": "Cmmm", "property": "optical response and colour of a metal", "method": {"name": "r²SCAN", "program": "dft", "known_error": "In our tests on 21 metals, its reflectance near 633 nm missed the measured one by 4 percentage points in the median, but by 19 to 28 in copper, TiN and AuAl₂, and in an earlier test by 38 in VN."}, "notes": ["The spectrum is that of independent particles, without local fields or spin–orbit coupling. The free electrons' damping isn't calculated, but taken as 0.1 eV. The transitions between bands are smeared by 0.1 eV, and their lifetimes, which would smooth peaks and dips, are left out.", "A reflectance is a flat surface's at normal incidence, and the colour is that of its mirror reflection in daylight. They and ε are means over polarisations. The film is free-standing and has that mean ε, and the sunlight is AM1.5G. The sphere is far smaller than the wavelength, and a value for a range is a mean over photon energy.", "The lowest plasmon is taken as the first energy at which ε₁ rises through zero with an ε₂ under 2, or under 5 if that zero is sharp. The strongest peak of energy loss can lie far higher. Over 8 eV ε₁ often grazes zero, so the plasmon can be many eV wide, and another zero could have counted. Its energy hasn't been tested against measurement."], "caution": "The crystal's structure or ground state is in some doubt; see the notes after the results.", "values": {"unscreened_plasma_energy_of_free_electrons_eV": 3.75, "least_unscreened_plasma_energy_over_polarisations_eV": 2.95, "polarisation_of_plasmon_and_onset": "along c", "lowest_plasmon_eV": 14.15, "interband_onset_eV": null, "reflectance_percent": {"450 nm": 50, "550 nm": 60, "633 nm": 63, "650 nm": 63}, "permittivity_at_633_nm": {"ε1": -8.9, "ε2": 17}, "interband_ε2": {"0.5 eV": 78, "0.75 eV": 68, "1 eV": 44, "1.25 eV": 30, "1.5 eV": 24, "2 eV": 16, "3 eV": 8.2, "5 eV": 4.3}, "plasmonic_quality_−ε1/ε2_at_633_nm": 0.52, "colour_CIELAB": {"L*": 82, "a*": 0, "b*": 9, "C*": 9}, "sunlight_absorbed_by_an_opaque_piece_percent": 36, "daylight_through_a_10_nm_film_percent": 31, "width_of_hyperbolic_range_eV": 0.0, "absorption_of_a_small_sphere_in_water_um2_per_um3": {"400 to 700 nm": 24, "700 to 1350 nm": 4.8}, "mean_interband_ε2_from_800_to_2500_nm": 48}, "structure": {"cell": {"a": 6.579, "b": 8.713, "c": 4.406}, "sites": [["Mg", "2a", 0, 0, 0], ["Mg", "4e", 0.25, 0.25, 0], ["Mg", "4h", 0.2828, 0, 0.5], ["Rh", "2b", 0.5, 0, 0], ["Rh", "4j", 0, 0.2303, 0.5]], "relaxed_in": "r²SCAN", "starting_structure": "a calculated one from the Alexandria database"}, "ground_state": {"method": "r²SCAN", "program": "dft", "energy_above_hull_meV_per_atom": 28, "magnetic_order": "none"}, "notes_on_the_results": {"notes": ["The free electrons' plasma energy is 3.75 eV (3.0 along a, 3.6 along b and 4.5 along c). The plasmon is given for light polarised along c, where the crystal conducts best. That polarisation's ε₁ first rises through zero at 3.29 eV, but with an ε₂ of 6.5 that is too damped to count as a plasmon. The lowest zero that is sharp, or has little loss, is the plasmon at 14.15 eV.", "Up to 8 eV, the mean ε₂ of the transitions between bands has local peaks of 80 at 0.6 eV and 10 at 3.9 eV. For light polarised along c, the ε₂ of the transitions between bands is already over 1 at 0.3 eV, the lowest energy that is looked at, so no onset is given. A clear window, in which it stays under 1 just above the plasmon, is looked for only where the plasmon lies under 5 eV.", "At 633 nm, depending on the polarisation, it reflects 65% along a, 63% along b and 62% along c, a contrast of 3 points.", "The absorption of a small sphere of it in water has no strong, clear peak between 0.5 and 5 eV, but rises to 116 μm² per μm³ by 5 eV. The sphere's plasmon needs ε₁ near −3.5 and a small ε₂.", "From 3.29 eV to 3.83 eV, ε₁ is negative for one polarisation and positive for another, and that is the widest of several such stretches. But to count as hyperbolic it has to be larger in size than ε₂ in both, and no such range is 0.05 eV wide. Within that stretch it comes nearest at 3.48 eV, where ε is −1.4 + 9.0i along a, −0.37 + 9.3i along b and 1.2 + 7.8i along c.", "The remaining notes are on the crystal's structure and ground state.", "Another structure of this formula, one from Alexandria in space group I4/mmm, lies 5 meV per atom below the crystal."]}, "run_times": {"this_property": ["r²SCAN single point with independent-particle optics (8 atoms, 490 k-points, 245-point k-mesh for the optics, 106 bands, k·p interpolation between the k-points): 1.9 min on 4 vCPUs (Intel Xeon)."]}}